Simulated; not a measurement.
{"formula": "Mg13Al14", "space_group": "Im-3m", "property": "surface energy and work function", "of": {"face": "(1 0 0)", "termination": "Al, with 4 Al at 1.34 Å beneath it as cut"}, "method": {"name": "r²SCAN on a slab", "program": "dft", "known_error": "In our r²SCAN tests, work functions were 0.2 eV too low on average and up to 0.7 (37 faces of 16 crystals), and five elements' mean surface energies within 21% of measurement; compounds' are untested."}, "notes": ["The surface stress is rough: in our test on one face of a metal, it went from 0.8 to 1.9 N/m with the mesh and the thickness.", "The cut isn't flat, but goes round some atoms.", "The cut breaks 31.4 Mg–Al (2.99 to 3.33 Å), 7.9 Mg–Mg (2.92 Å) and 3.9 Al–Al (2.77 Å) bonds per nm², for the two new faces together.", "The slab is bare and stoichiometric. A learned potential (PET-OMat) chose its cut and starting positions, from which r²SCAN relaxed it, with its middle held. A reconstruction may have been missed, and no other thickness was tried.", "The remaining notes are on the crystal's structure and ground state.", "A real form can lie above another if it is made at high pressure or temperature. DFT can also misrank two forms, as r²SCAN puts rutile above anatase, and hcp Co above bcc."], "caution": "Some of these results are doubtful; see the notes after them.", "structure": {"cell": {"a": 10.09}, "sites": [["Mg", "2a", 0, 0, 0], ["Mg", "24h", 0, 0.3425, 0.3425], ["Al", "12e", 0.3037, 0, 0], ["Al", "16f", 0.1709, 0.1709, 0.1709]], "relaxed_in": "r²SCAN", "starting_structure": "a calculated one from the Materials Project", "slab": {"atoms": 81, "thickness_A": 15.1, "surface_cell": {"a": 10.09, "b": 10.09, "gamma": 90.0}}}, "values": {"surface_energy_J_per_m2": 0.88, "work_function_eV": 3.9, "tensile_surface_stress_averaged_over_directions_N_per_m": 0.7, "outer_atoms_move_out_from_slab_middle_A": {"Al": -0.25}}, "ground_state": {"method": "r²SCAN", "program": "dft", "energy_above_hull_meV_per_atom": 101, "magnetic_order": "none"}, "notes_on_the_results": {"notes": ["Relaxed in a learned potential, the crystal itself gains a little by distorting, which may have lowered this surface energy by up to 0.05 J/m².", "Another cut of this face gives 0.84 J/m², as the mean of its two sides.", "The remaining notes are on the crystal's structure and ground state.", "Another structure of this formula, one built by analogy with a form of Ca₁₃Al₁₄, in space group C2/m, lies 46 meV per atom below the crystal."]}, "run_times": {"this_property": ["The learned potential PET-OMat, first guess at the structure, which DFT may not use (27 atoms): 13 s on 4 vCPUs (AMD EPYC).", "The learned potential PET-OMat, screening and relaxations of candidate slabs, 5 runs: from 1.9 min (at most 112 atoms, 1 face) to 5.8 min (at most 112 atoms, 6 faces) on 16 vCPUs, summing to 15 min.", "r²SCAN relaxation in a fixed cell, 6 runs (cell with vacuum): from 42 s (81 atoms, 16 k-points, 4 steps) to 2.9 min (108 atoms, 16 k-points, 6 steps) on 16 vCPUs (AMD EPYC), summing to 9.6 min.", "r²SCAN single point, 9 runs: from 32 s (27 atoms, 468 k-points) to 3.5 min (108 atoms, 36 k-points, cell with vacuum) on 16 vCPUs (AMD EPYC), summing to 13 min.", "Together these used 10 vCPU-hours.", "These runs were for 6 cuts of its faces together."]}}